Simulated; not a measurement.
{"formula": "Ba2Mn2PO3F7", "space_group": "P2_1/c", "property": "band gap and magnetic moments under pressure", "method": {"name": "r²SCAN+U (U = 1.7 eV on Mn), from cells of slightly less and more volume with the shape and atoms relaxed, at 0 K", "program": "dft", "known_error": "In our tests of r²SCAN on nine mostly stiff crystals without moments, the gap's dE/d ln V was on average 1.0 eV from the measured one and its dE/dP 7 meV per GPa, though a soft crystal's error per GPa can be many times that, and those tests say nothing of a magnet's slopes."}, "notes": ["The remaining notes are on the crystal's structure and ground state.", "In our tests on five chlorides and bromides, the gap in r²SCAN with a U was up to 1.5 eV too narrow. We have tested no fluoride, whose gap may be several eV too narrow.", "r²SCAN+U can choose the wrong magnetic order, or give one to a crystal that really has none."], "structure": {"cell": {"a": 12.29, "b": 7.579, "c": 9.83, "beta": 102.67}, "sites": [["Ba", "4e", 0.0872, 0.1132, 0.3443], ["Ba", "4e", 0.4107, 0.142, 0.1451], ["Mn", "4e", 0.1137, 0.635, 0.5214], ["Mn", "4e", 0.386, 0.6214, 0.0224], ["P", "4e", 0.2505, 0.6153, 0.2767], ["O", "4e", 0.1447, 0.6527, 0.1704], ["O", "4e", 0.2521, 0.6953, 0.4204], ["O", "4e", 0.3573, 0.6463, 0.2299], ["F", "4e", -0.0003, 0.1902, 0.596], ["F", "4e", 0.0273, 0.0602, 0.8822], ["F", "4e", 0.21, 0.038, 0.1592], ["F", "4e", 0.2476, 0.0917, 0.8057], ["F", "4e", 0.2897, 0.1041, 0.4928], ["F", "4e", 0.4773, 0.554, 0.8697], ["F", "4e", 0.5018, 0.1688, 0.9208]], "relaxed_in": "r²SCAN+U (U = 1.7 eV on Mn)", "starting_structure": "a calculated one from the Open Quantum Materials Database"}, "values": {"gap_slope_with_pressure_meV_per_GPa": 22.1, "gap_slope_with_log_volume_eV": -1.23, "least_direct_gap_slope_with_log_volume_eV": -1.28, "log_moment_slope_with_log_volume": 0.02, "hydrostatic_bulk_modulus_GPa": 55.8}, "ground_state": {"method": "r²SCAN+U", "program": "dft", "energy_above_hull_meV_per_atom": 0, "band_gap_eV": 4.28, "magnetic_order": "antiferromagnetic"}, "notes_on_the_results": {"notes": ["With 2% less and more volume (steps of 0.02 in ln V), and the shape and atoms relaxed, in the same magnetic order, the pressure changes by +1.16 and −1.07 GPa, which is a bulk modulus of 55.8 GPa. Each 1% of volume changes a by 0.14%, b by 0.34% and c by 0.49%, and the angles too.", "The r²SCAN+U gap changes by +23 meV when squeezed and by −27 meV when stretched, so dE/d ln V is −1.23 eV and dE/dP is 22.1 meV per GPa.", "The least direct gap changes by +24 meV when squeezed and by −27 meV when stretched, so its dE/d ln V is −1.28 eV and its dE/dP is 22.9 meV per GPa.", "The integral of the spin density's size, which is 0.66 μB per atom, changes by −0.04% when squeezed and by +0.04% when stretched, so d ln m/d ln V is 0.02."]}, "run_times": {"this_property": ["r²SCAN+U relaxation in a fixed cell, 7 runs (60 atoms, 48 k-points, spin-polarised): from 4.1 min (4 steps) to 10 min (6 steps) on 16 vCPUs (Intel Xeon), summing to 49 min.", "r²SCAN+U single point with band energies, 3 runs (60 atoms, 48 k-points, spin-polarised): from 2.3 min (bands at 41 k-points) to 4.6 min (bands at 35 k-points) on 16 vCPUs (Intel Xeon), summing to 9.6 min.", "Together these used 16 vCPU-hours."]}}